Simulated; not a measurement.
{"formula": "C24H28N2", "space_group": "P-1", "property": "electric field gradients and quadrupole couplings", "method": {"name": "r²SCAN+rVV10", "program": "dft", "known_error": "In our tests on 74 crystals, 83 quadrupole couplings of various elements lay typically 10% from the measured ones, and within 25% four times in five, though small ones can be far off."}, "notes": ["The gradients are for atoms at rest. Vzz is the tensor's principal value of largest size. A coupling is the size of eQVzz/h, for the isotope's tabulated quadrupole moment Q (Stone, IAEA, INDC(NDS)-0833, 2021). A site's number counts its element's sites in the structure's order.", "Our tests had no ²H, and no ¹⁴N in a molecule. Where water or a CH₃, NH₃ or NH₄ group turns, a measured coupling is an average, and can be far smaller."], "caution": "The crystal's structure or ground state is in some doubt; see the notes after the results.", "values": {"sites": {"C1": {"Vzz_1e21_V_per_m2": -0.46, "asymmetry": 0.51}, "C2": {"Vzz_1e21_V_per_m2": -0.3, "asymmetry": 0.43}, "C3": {"Vzz_1e21_V_per_m2": 2.35, "asymmetry": 0.2}, "C4": {"Vzz_1e21_V_per_m2": 2.92, "asymmetry": 0.24}, "C5": {"Vzz_1e21_V_per_m2": 2.93, "asymmetry": 0.29}, "C6": {"Vzz_1e21_V_per_m2": -0.44, "asymmetry": 0.47}, "C7": {"Vzz_1e21_V_per_m2": 2.93, "asymmetry": 0.21}, "C8": {"Vzz_1e21_V_per_m2": 2.65, "asymmetry": 0.17}, "C9": {"Vzz_1e21_V_per_m2": -2.24, "asymmetry": 0.27}, "C10": {"Vzz_1e21_V_per_m2": 2.76, "asymmetry": 0.32}, "C11": {"Vzz_1e21_V_per_m2": 2.31, "asymmetry": 0.27}, "C12": {"Vzz_1e21_V_per_m2": 2.58, "asymmetry": 0.16}, "H1": {"Vzz_1e21_V_per_m2": 2.8, "asymmetry": 0.01, "isotope": "2H", "quadrupole_coupling_size_MHz": 0.193, "highest_NQR_line_MHz": 0.145}, "H2": {"Vzz_1e21_V_per_m2": 2.72, "asymmetry": 0.02, "isotope": "2H", "quadrupole_coupling_size_MHz": 0.188, "highest_NQR_line_MHz": 0.142}, "H3": {"Vzz_1e21_V_per_m2": 2.74, "asymmetry": 0.01, "isotope": "2H", "quadrupole_coupling_size_MHz": 0.189, "highest_NQR_line_MHz": 0.143}, "H4": {"Vzz_1e21_V_per_m2": 2.71, "asymmetry": 0.05, "isotope": "2H", "quadrupole_coupling_size_MHz": 0.188, "highest_NQR_line_MHz": 0.143}, "H5": {"Vzz_1e21_V_per_m2": 2.88, "asymmetry": 0.06, "isotope": "2H", "quadrupole_coupling_size_MHz": 0.199, "highest_NQR_line_MHz": 0.152}, "H6": {"Vzz_1e21_V_per_m2": 2.88, "asymmetry": 0.04, "isotope": "2H", "quadrupole_coupling_size_MHz": 0.199, "highest_NQR_line_MHz": 0.152}, "H7": {"Vzz_1e21_V_per_m2": 2.7, "asymmetry": 0.02, "isotope": "2H", "quadrupole_coupling_size_MHz": 0.186, "highest_NQR_line_MHz": 0.14}, "H8": {"Vzz_1e21_V_per_m2": 2.55, "asymmetry": 0.06, "isotope": "2H", "quadrupole_coupling_size_MHz": 0.176, "highest_NQR_line_MHz": 0.135}, "H9": {"Vzz_1e21_V_per_m2": 2.73, "asymmetry": 0.02, "isotope": "2H", "quadrupole_coupling_size_MHz": 0.189, "highest_NQR_line_MHz": 0.143}, "H10": {"Vzz_1e21_V_per_m2": 2.89, "asymmetry": 0.06, "isotope": "2H", "quadrupole_coupling_size_MHz": 0.2, "highest_NQR_line_MHz": 0.153}, "H11": {"Vzz_1e21_V_per_m2": 2.73, "asymmetry": 0.02, "isotope": "2H", "quadrupole_coupling_size_MHz": 0.189, "highest_NQR_line_MHz": 0.142}, "H12": {"Vzz_1e21_V_per_m2": 2.93, "asymmetry": 0.06, "isotope": "2H", "quadrupole_coupling_size_MHz": 0.203, "highest_NQR_line_MHz": 0.155}, "H13": {"Vzz_1e21_V_per_m2": 2.73, "asymmetry": 0.05, "isotope": "2H", "quadrupole_coupling_size_MHz": 0.189, "highest_NQR_line_MHz": 0.144}, "H14": {"Vzz_1e21_V_per_m2": 2.51, "asymmetry": 0.05, "isotope": "2H", "quadrupole_coupling_size_MHz": 0.174, "highest_NQR_line_MHz": 0.132}, "N": {"Vzz_1e21_V_per_m2": -13.4, "asymmetry": 0.04, "Vzz_axis": "at 81° to its shortest bond (to C)", "isotope": "14N", "quadrupole_coupling_size_MHz": 6.63, "highest_NQR_line_MHz": 5.04}}}, "structure": {"cell": {"a": 7.169, "b": 7.777, "c": 9.032, "alpha": 105.38, "beta": 106.1, "gamma": 99.9}, "sites": [["C", "2i", 0.011, 0.3017, 0.2163], ["C", "2i", 0.1107, 0.5093, 0.2865], ["C", "2i", 0.171, 0.1951, 0.2285], ["C", "2i", 0.2148, 0.1244, 0.6506], ["C", "2i", 0.2536, 0.1706, 0.815], ["C", "2i", 0.2601, 0.5644, 0.2043], ["C", "2i", 0.2959, 0.9892, 0.5712], ["C", "2i", 0.3789, 0.0885, 0.9106], ["C", "2i", 0.4067, 0.1276, 0.078], ["C", "2i", 0.4201, 0.9093, 0.6591], ["C", "2i", 0.4109, 0.4479, 0.2115], ["C", "2i", 0.4701, 0.9577, 0.8313], ["H", "2i", -0.0031, 0.5868, 0.2742], ["H", "2i", 0.084, 0.7368, 0.9119], ["H", "2i", 0.0861, 0.7376, 0.7172], ["H", "2i", 0.1026, 0.0462, 0.1715], ["H", "2i", 0.1179, 0.1876, 0.5794], ["H", "2i", 0.1864, 0.2685, 0.8769], ["H", "2i", 0.1904, 0.5464, 0.4181], ["H", "2i", 0.2492, 0.2218, 0.3596], ["H", "2i", 0.1784, 0.5429, 0.0759], ["H", "2i", 0.258, 0.9478, 0.4398], ["H", "2i", 0.3413, 0.7109, 0.2615], ["H", "2i", 0.4786, 0.8044, 0.5963], ["H", "2i", 0.4938, 0.5243, 0.8597], ["H", "2i", 0.5125, 0.4871, 0.3396], ["N", "2i", 0.3068, 0.252, 0.1467]], "relaxed_in": "r²SCAN+rVV10", "starting_structure": "a measured one from the Crystallography Open Database"}, "ground_state": {"method": "r²SCAN+rVV10", "program": "dft", "energy_above_hull_meV_per_atom": 133, "magnetic_order": "none"}, "notes_on_the_results": {"notes": ["By Löwdin's projections, N's p orbital along the axis of Vzz holds 1.74 electrons, and the two across it 1.14 each on average. These counts move charge from anions to cations, so they compare only between sites with like neighbours, and to about 0.03 electron. In our tests such counts followed large changes of a gradient, but not always those of about 10%.", "The remaining notes are on the crystal's structure and ground state.", "Its volume ends 5% smaller than in the measured structure from which it began. The calculation leaves out thermal and zero-point expansion.", "In our tests on crystals of molecules, so narrow a gap in r²SCAN+rVV10 was typically 25 to 40% narrower than HSE06's, which may itself be too narrow."]}, "run_times": {"this_property": ["r²SCAN+rVV10 single point with electric field gradients (54 atoms, 96 k-points): 16 s on 16 vCPUs (Intel Xeon).", "r²SCAN+rVV10 single point (54 atoms, 96 k-points): 33 s on 16 vCPUs (AMD EPYC).", "Together these used 13 vCPU-minutes."]}}